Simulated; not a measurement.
{"formula": "HgZnTe2", "space_group": "R3m", "property": "relaxed structure and formation energy", "method": {"name": "r²SCAN+rVV10", "program": "dft", "known_error": "On compounds with a large volume per atom in our tests, it missed measured formation enthalpies by 0.06 eV per atom and volumes by 1.7% on average. Its competing phases and elements may have used any of our builds. Put on one zero, their energies agreed within 0.13 meV per atom in nine of ten, but about one magnetic run in fifty ended in another state."}, "notes": ["A learned potential took the relaxation's first steps, and DFT finished it. No distortion of lower symmetry was looked for, except any that an order of spins or orbitals brings, so the crystal may be unstable against one.", "The values with spin–orbit coupling rest on a further run, with no atom moved. All the others leave it out.", "The hull is built from a list of measured and predicted phases of these elements, in the same method. Most of those were relaxed by a learned potential and then loosely by DFT, which in a few left the potential's cell as it was.", "A label such as Te1 counts that element's sites, in the structure's order.", "The formation energy is relative to solid Hg, hcp Zn and trigonal Te.", "The relaxed crystal is itself among the listed phases, one from the Materials Project.", "Its two gaps alone don't show whether spin–orbit coupling has inverted the bands.", "With spin–orbit coupling a gap in r²SCAN+rVV10 is usually too narrow, unless the bands are inverted, so it needn't be nearer the real one than the gap without."], "caution": "Some of these results are doubtful; see the notes after them.", "values": {"formation_energy_eV_per_atom": -0.326, "energy_above_hull_meV_per_atom": 22, "cohesive_energy_eV_per_atom": 2.18, "band_gap_eV": 0.4, "gap_is_direct": true, "least_direct_gap_eV": 0.4, "density_g_per_cm3": 6.91, "volume_Å3_per_atom": 31.3, "magnetic_order": "none", "formation_energy_with_spin_orbit_eV_per_atom": -0.332, "band_gap_with_spin_orbit_eV": 0.14, "least_direct_gap_with_spin_orbit_eV": 0.14, "dimensions_of_bonding": 3, "is_polar": true, "nearest_neighbours_Å": {"Zn–Te": 2.63, "Hg–Te": 2.79}, "neighbours": {"Hg": "4 Te (3 at 2.79 and 1 at 2.80 Å) [HgTe₄ tetrahedron, angles 106 to 113°]", "Zn": "4 Te (1 at 2.63 and 3 at 2.69 Å) [ZnTe₄ tetrahedron]", "Te1": "3 Zn at 2.69 Å and 1 Hg at 2.80 Å", "Te2": "1 Zn at 2.63 Å and 3 Hg at 2.79 Å"}, "lowest_mixture_of_other_formulas": [{"formula": "HgTe", "space_group": "F-43m", "share_of_atoms": 0.5, "formation_energy_eV_per_atom": -0.161, "structure_is_from": "the Materials Project"}, {"formula": "ZnTe", "space_group": "F-43m", "share_of_atoms": 0.5, "formation_energy_eV_per_atom": -0.534, "structure_is_from": "the Materials Project"}], "energy_above_that_mixture_meV_per_atom": 22}, "structure": {"cell": {"a": 4.449, "c": 21.911}, "sites": [["Hg", "3a", 0, 0, 0], ["Zn", "3a", 0, 0, 0.4967], ["Te", "3a", 0, 0, 0.1277], ["Te", "3a", 0, 0, 0.6167]], "relaxed_in": "r²SCAN+rVV10", "before_relaxation": {"source": "a calculated one from the Alexandria database", "space_group": "R3m", "cell": {"a": 4.531, "c": 22.277}, "sites": [["Hg", "3a", 0, 0, 0], ["Zn", "3a", 0, 0, 0.4973], ["Te", "3a", 0, 0, 0.128], ["Te", "3a", 0, 0, 0.6172]]}}, "notes_on_the_results": {"notes": ["With a gap as narrow as this crystal's, r²SCAN+rVV10 can put the wrong valley lowest, as it does in Ge.", "Through its 4 Te, Hg shares corners with 6 Hg (Hg–Te–Hg 106°) and 6 Zn. Through its 4 Te, Zn shares corners with 6 Hg and 6 Zn (Zn–Te–Zn 112°).", "Another structure of this formula, one built by analogy in space group I-42d, lies 19 meV per atom below the crystal. That structure has a formation energy of −0.345 eV per atom and 31.2 Å³ per atom, and is listed with 8 atoms in its primitive cell. On its own mesh of k-points, that structure's gap is 0.6 eV in r²SCAN+rVV10 (a full calculation, which looks between those k-points, may find it up to 1 eV narrower, or closed).", "No moments survive from a start with parallel spins.", "The band gap is direct, at Γ.", "In r²SCAN+rVV10, a gap as narrow as this crystal's is often half the real one, or less."]}, "run_times": {"relaxation_and_ground_state": ["The learned potential PET-MAD, first guess at the structure, which DFT may not use (4 atoms): 12 s on 4 vCPUs (AMD EPYC).", "r²SCAN+rVV10 single point, 4 runs (4 atoms): from 8 s (108 k-points) to 12 s (392 k-points) on 4 vCPUs (AMD EPYC), summing to 41 s.", "r²SCAN+rVV10 relaxation (4 atoms, 196 k-points, 5 steps): 15 s on 4 vCPUs (AMD EPYC).", "r²SCAN+rVV10 single point with band energies, 2 runs (4 atoms, 196 k-points): 11 s (bands at 3 k-points) and 20 s (bands at 98 k-points) on 4 vCPUs (AMD EPYC).", "r²SCAN+rVV10+SOC single point with band energies (4 atoms, 108 k-points, bands at 7 k-points): 17 s on 4 vCPUs (AMD EPYC).", "r²SCAN+rVV10+SOC single point with band energies (4 atoms, 108 k-points, with a search for the band edges over many further k-points): 9 s on 16 vCPUs (AMD EPYC).", "Together these used 10 vCPU-minutes."]}}